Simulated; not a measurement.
{"formula": "W3Mo", "space_group": "Immm", "property": "electron–phonon coupling and superconductivity", "method": {"name": "Harmonic phonons and their coupling to the electrons by linear response in PBEsol, with spin–orbit coupling, and then the isotropic Eliashberg equations, with an assumed μ* of 0.13, the conventional value (arXiv:cond-mat/9604124), which we take at the phonons' root mean square energy", "program": "dft", "known_error": "In our tests on 11 heavy superconductors it gave 0.4 to 3.4 times the measured transition temperatures, and typically 0.8 times."}, "notes": ["The mesh of phonons stands for a supercell 13 Å wide. The electrons' smearing of 0.4 eV, with which the phonons were calculated, can hide a weak charge-density wave. For the sums over the Fermi surface, the phonons and their coupling were interpolated onto a much denser mesh.", "With an eighth of the points on the mesh for the Fermi surface, λ comes out within 1%. The full mesh's density of states is within 3% of the converged one. The phonons' own mesh wasn't refined. At q = (0, 0.5, 0.5) and q = (0.5, 0, 0.5) in the reciprocal axes of the cell that is given, where a distortion would double the primitive cell, the phonons are merely interpolated, so an instability there could be missed.", "A transition temperature of zero means that none was found down to 0.1 K.", "It's in PBEsol since we don't run r²SCAN's linear response with spin–orbit coupling."], "caution": "Some of these results are doubtful; see the notes after them.", "structure": {"cell": {"a": 3.164, "b": 4.476, "c": 8.95}, "sites": [["W", "2a", 0, 0, 0], ["W", "4j", 0.5, 0, 0.2501], ["Mo", "2c", 0.5, 0.5, 0]], "relaxed_in": "r²SCAN", "starting_structure": "a calculated one from the Alexandria database"}, "values": {"electron_phonon_coupling_lambda": 0.29, "lambda_by_the_element_that_moves": {"W": 0.21, "Mo": 0.07}, "three_lowest_branches_share_of_lambda_percent": 24, "most_strongly_coupled_share_of_the_zone_that_gives_half_of_lambda_percent": 37, "superconducting_temperature_K": 0.0, "superconducting_temperature_at_other_mu_star_K": {"0.10": 0, "0.16": 0}, "superconducting_temperature_anisotropic_K": 0.0, "sommerfeld_coefficient_with_phonon_enhancement_mJ_per_K2_per_mol_of_formula_units": 5.3, "states_of_both_spins_at_fermi_level_per_eV_per_atom": 0.44, "plasma_energy_eV": 7.1, "root_mean_square_fermi_speed_1e6_m_per_s": 0.83, "coupling_weighted_logarithmic_mean_phonon_energy_meV": 20, "coupling_weighted_root_mean_square_phonon_energy_meV": 22, "lambda_times_mean_square_phonon_energy_meV2": 140, "phonon_energy_below_which_half_of_lambda_lies_meV": 21, "highest_phonon_energy_meV": 33}, "ground_state": {"method": "r²SCAN", "program": "dft", "energy_above_hull_meV_per_atom": 2, "magnetic_order": "none"}, "notes_on_the_results": {"notes": ["The values aren't for the structure given, but for the one to which it relaxes again in PBEsol without spin–orbit coupling, where its volume is 1.6% smaller."]}, "run_times": {"this_property": ["PBEsol single point (4 atoms, 135 k-points): 3 s on 4 vCPUs (AMD EPYC).", "PBEsol relaxation (4 atoms, 648 k-points, 6 steps): 8 s on 4 vCPUs (AMD EPYC).", "PBEsol relaxation (4 atoms, 3,456 k-points, 6 steps): 11 s on 16 vCPUs (AMD EPYC).", "PBEsol+SOC DFPT electron–phonon coupling with its ground state, Boltzmann resistivity and Eliashberg equations (4 atoms, 864 k-points, 32-point q-mesh, 16,384-point fine k- and q-mesh): 1.7 h on 60 vCPUs (Intel Xeon).", "Together these used 100 vCPU-hours."]}}